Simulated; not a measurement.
{"formula": "HfO2", "space_group": "P2_1/c", "property": "the formation energy and the cohesive energy", "method": {"name": "the RPA on formation and cohesion, starting from the crystal as relaxed in r²SCAN", "program": "VASP 6.6.1", "as_run": ["VASP calculated the energy by the RPA, with exact exchange, on r²SCAN's orbitals, for the structure that r²SCAN relaxed, and moved no atom."], "by_quantity": ["formation energy, cohesive energy: RPA"], "in_general": "Exact exchange plus correlation in the random-phase approximation (RPA), on r²SCAN's orbitals, for the relaxed crystal, its elements and most free atoms, without vibrations. It takes metals and magnets. In our tests it missed 41 measured formation enthalpies by 0.05 eV per atom on average, and r²SCAN by 0.07. Twelve light insulators' cohesive energies were 0.1 to 0.4 eV per atom below the measurements in Goldzak et al. (2022). VASP gives the exchange and correlation energies. In a second check, our DFT code repeats them for the crystal and most elements, but no free atom. Our own scripts combine and extrapolate runs with several cutoffs, k-meshes, boxes and frozen cores.", "caveats": ["The error is judged from the changes with the k-mesh and from tests against a second program. The cohesive energy's error also has an allowance for the free atoms, which is largest, and partly a guess, for an open d shell. Both errors leave out the RPA's own error.", "The RPA's orbitals, r²SCAN's and not PBEsol's, were chosen here partly because they matched measured energies and volumes slightly better, in tests that may have included this crystal."]}, "notes": ["VASP calculated the energy by the RPA, with exact exchange, on r²SCAN's orbitals, for the structure that r²SCAN relaxed, and moved no atom.", "The error is judged from the changes with the k-mesh and from tests against a second program. The cohesive energy's error also has an allowance for the free atoms, which is largest, and partly a guess, for an open d shell. Both errors leave out the RPA's own error. The calculations went as far as 27 k-points for HfO₂."], "values": {"formation_energy_by_the_RPA_in_eV_per_atom": -3.78, "cohesive_energy_by_the_RPA_in_eV_per_atom": 7.53}, "structure": {"cell": {"a": 5.114, "b": 5.181, "c": 5.296, "beta": 99.49}, "sites": [["Hf", "4e", 0.2238, 0.0419, 0.2919], ["O", "4e", 0.0521, 0.7424, 0.5214], ["O", "4e", 0.4302, 0.1665, 0.6558]], "relaxed_in": "r²SCAN", "starting_structure": "a measured one from the Crystallography Open Database"}, "notes_on_the_results": {"notes": ["Formation energy by the RPA: −3.78 ± 0.03 eV per atom, from hcp Hf (space group P6_3/mmc) and O₂ molecules, whose energies were found beforehand. Solid Hf is as r²SCAN+rVV10 relaxed it.", "r²SCAN itself gives a formation energy of −3.802 eV per atom.", "Cohesive energy by the RPA: 7.53 ± 0.10 eV per atom, from free atoms, without zero-point motion. For comparison, it gives 6.3 ± 0.3 for hcp Hf and 2.46 for O₂ molecules, in eV per atom.", "r²SCAN itself gives a cohesive energy of 7.82 eV per atom. On the same structure as the RPA, exact exchange alone gives 5.2 eV per atom. All of these leave out spin–orbit coupling, which lowers a free atom of Hf, whose shell is open. That alone would make a measured cohesive energy lower."], "on_the_method": {"uncertainty_of_the_calculation": {"formation energy": "0.03 eV per atom", "cohesive energy": "0.1 eV per atom"}}}, "run_times": {"this_calculation": ["Choice of k-meshes: 4 s on 4 vCPUs (AMD EPYC).", "VASP, r²SCAN ground state, 4 runs (12 atoms): from 36 s (12 k-points) to 3.9 min (6×6×6 k-mesh) on 16 vCPUs, summing to 5.9 min.", "VASP, RPA@r²SCAN total energy with its ground state (12 atoms, 2×2×2 k-mesh, 540 eV cutoff, all bands, 360 eV response cutoff): 77 min on 32 vCPUs (AMD EPYC).", "VASP, RPA@r²SCAN total energy at reduced cutoffs with its ground state, 2 runs (12 atoms, 400 eV cutoff, bands to 220 eV, 150 eV response cutoff): 5.6 min (2×2×2 k-mesh) and 6.5 min (12 k-points) on 16 vCPUs.", "VASP, RPA@r²SCAN total energy at reduced cutoffs with its ground state (12 atoms, 3×3×3 k-mesh, 400 eV cutoff, bands to 220 eV, 150 eV response cutoff): 16 min on 32 vCPUs (AMD EPYC).", "Together these used 54 vCPU-hours."]}}